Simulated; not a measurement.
{"formula": "Cd3AsIBr2", "space_group": "Pm", "property": "spin–orbit splittings at the band edges", "method": {"name": "r²SCAN with spin–orbit coupling", "program": "dft", "known_error": "In our tests on 11 semiconductors with no atom heavier than tellurium, r²SCAN's split-off energies were typically 5% under the measured ones (in Carrier and Wei, arXiv:cond-mat/0403409), while its gaps are usually too narrow, and its spin splittings have had only one test against measurement (Sakano et al., arXiv:1205.3005)."}, "notes": ["The bands, and so the gap, were made self-consistent with spin–orbit coupling, with no atom moved.", "The remaining notes are on the crystal's structure and ground state.", "The gap in r²SCAN+rVV10 is typically 20 to 30% too narrow, by our tests."], "caution": "The crystal's structure or ground state is in some doubt; see the notes after the results.", "structure": {"cell": {"a": 7.165, "b": 4.534, "c": 7.121, "beta": 101}, "sites": [["Cd", "1a", 0, 0, 0], ["Cd", "1a", 0.5337, 0, 0.2027], ["Cd", "1b", 0.1478, 0.5, 0.4541], ["As", "1a", 0.2218, 0, 0.3243], ["I", "1a", 0.6185, 0, 0.8304], ["Br", "1b", 0.1384, 0.5, 0.8329], ["Br", "1b", 0.7367, 0.5, 0.3505]], "relaxed_in": "r²SCAN+rVV10", "starting_structure": "a calculated one, made by putting other elements into a structure from the Materials Project or the Crystallography Open Database and relaxing it with the learned potential PET-OMat"}, "values": {"r²SCAN_gap_without_the_coupling_eV": 1.29, "r²SCAN_gap_with_the_coupling_eV": 1.28, "valence_top_at": "Γ", "conduction_bottom_at": "Γ", "valence_spin_splitting_meV": 0, "valence_spin_splitting_coefficient_α_eV_Å": 0.06, "conduction_spin_splitting_meV": 0, "conduction_spin_splitting_coefficient_α_eV_Å": 0.19}, "ground_state": {"method": "r²SCAN+rVV10", "program": "dft", "energy_above_hull_meV_per_atom": 34, "magnetic_order": "none"}, "notes_on_the_results": {"notes": ["Without the coupling, neither edge is a threefold level that lies clear of the other bands, so no split-off energy is given.", "Spins at the valence edge: the band's two branches lie within 1 meV of each other. Near Γ they part by 2αk, with a linear coefficient α of 0.06 eV Å along [0 1 0] and next to nothing across it. The spins keep mostly to one axis, roughly along [0 0 1]. Their component along it makes up 93% of their squared length, with each direction of k weighted by its splitting squared. Rashba's pattern makes up 24% of the spins' squared length, with the same weights.", "Spins at the conduction edge: the band's two branches lie within 1 meV of each other. Near Γ they part by 2αk, with a linear coefficient α of 0.19 eV Å along [3 0 −1] and next to nothing across it. The spins keep mostly to one axis, along [0 1 0]. Their component along it makes up 95% of their squared length, with each direction of k weighted by its splitting squared. Rashba's pattern makes up 34% of the spins' squared length, with the same weights.", "The remaining notes are on the crystal's structure and ground state.", "The crystal's relaxation moved far from the starting structure."]}, "run_times": {"this_property": ["r²SCAN single point, 2 runs (7 atoms): 14 s (50 k-points) and 39 s (168 k-points) on 4 vCPUs (Intel Xeon).", "r²SCAN single point with band energies, 2 runs (7 atoms, 50 k-points): 16 s (bands at 12 k-points) and 37 s (bands at 111 k-points) on 4 vCPUs (Intel Xeon).", "r²SCAN+SOC single point with band energies (7 atoms, 50 k-points, with a search for the band edges over many further k-points): 60 s on 16 vCPUs (Intel Xeon).", "Together these used 23 vCPU-minutes."]}}